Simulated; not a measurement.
{"formula": "Ti2Ni2GaSb", "space_group": "I-42d", "property": "refractive index and optical absorption", "method": {"name": "r²SCAN by independent particles, moved to HSE06's gap, without excitons, local fields, phonons or spin–orbit coupling", "program": "dft", "known_error": "In our tests on 54 crystals with direct gaps over 1.2 eV, it missed the refractive index measured below the gap by 3% on average, while Abbe numbers were about a quarter too high, and absorption near the edge was often only half the measured."}, "notes": ["If p, d or f levels of Sb form a band edge, spin–orbit coupling mixes them, which can brighten a weak or forbidden transition, though not one that parity forbids.", "The onsets share the error of HSE06's gap. In our tests on eight compounds of Cr, Fe, Co or Ni without moments, HSE06's gap was always wider than the measured one, by 0.5 to 2.3 eV, about as much as it lay above plain r²SCAN's.", "The remaining notes are on the crystal's structure and ground state.", "In an intermetallic compound, boride, carbide or silicide of a transition metal, the gap in r²SCAN can be too wide as well as too narrow."], "values": {"refractive_index_at_long_wavelengths": 4.64, "electronic_permittivity": 21.5, "refractive_index_at_589_nm": 4.75, "refractive_index_at_589_nm_by_polarisation": {"across c": 5.0, "along c": 4.29}, "birefringence_at_long_wavelengths": 0.006, "birefringence_at_589_nm": 0.712, "abbe_number": null, "onset_of_direct_absorption_at_1_per_μm_eV": 1.04, "onset_above_band_gap_eV": 0.33, "onset_of_direct_absorption_at_10_per_μm_eV": 1.45, "direct_absorption_at_589_nm_per_μm": 64, "efficiency_of_an_ideal_solar_cell_0.5_μm_thick_by_direct_absorption_percent": 18.1}, "structure": {"cell": {"a": 5.783, "c": 11.537}, "sites": [["Ti", "8c", 0, 0, 0.2422], ["Ni", "8d", 0.2453, 0.25, 0.125], ["Ga", "4a", 0, 0, 0], ["Sb", "4b", 0, 0, 0.5]], "relaxed_in": "r²SCAN", "starting_structure": "a calculated one from the Open Quantum Materials Database"}, "ground_state": {"method": "r²SCAN", "program": "dft", "energy_above_hull_meV_per_atom": 0, "magnetic_order": "none"}, "notes_on_the_results": {"notes": ["Every transition is moved up by 0.08 eV, which makes the least direct gap 0.71 eV, as in HSE06. That is also its band gap.", "The transition across r²SCAN's least direct gap, at Γ, is forbidden or nearly so: its Kane energy 2|p|²/m is under 0.01 eV. The first transition at that point whose mean Kane energy is 1 eV or more lies 1.18 eV higher.", "Direct absorption that is under 1 per μm, but can still matter in a thick piece, begins at the least direct gap of 0.71 eV.", "The polarisations' onsets lie close together: their spread, from where one reaches 1 per μm to where all do, is 0.02 eV.", "Up to 8 eV, the mean ε₂, smoothed, has peaks of 30 at 2.0 eV, 19 at 4.4 eV and 8.3 at 6.3 eV.", "Light of 589 nm lies above the direct gap, so the index there is the real part of a complex one, which we haven't tested and which can change fast with the wavelength. The mean index doesn't rise from 656 nm to 486, where it is 5.57 and 4.11, so it has no Abbe number.", "Sunlight (AM1.5G) offers 60.1 mA/cm² above the band gap of 0.71 eV, of which a film 500 nm thick on a mirror, with no reflection at its front, absorbs 46.0. With only the radiative loss of a perfect absorber with that gap, a film's efficiency would be 18.1%."]}, "run_times": {"this_property": ["HSE06 single point with band energies (12 atoms, 75 k-points, bands at 5 k-points): 51 s on 16 vCPUs (AMD EPYC).", "r²SCAN single point with independent-particle optics, 2 runs (12 atoms, 200 k-points): 61 s (1 k-point for the optics, 57 empty bands) and 14 min (80 empty bands) on 4 vCPUs (AMD EPYC).", "Together these used 75 vCPU-minutes."]}}